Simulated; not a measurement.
{"formula": "LiCa3OsO6", "space_group": "R-3c", "property": "sound speeds, the Debye temperature, and rough estimates of the thermal conductivity", "method": {"name": "Christoffel's equation for sound, starting from the crystal as relaxed in rev-vdW-DF2", "program": "VASP 6.6.1", "run_in": "rev-vdW-DF2", "by_quantity": ["Debye temperature, longitudinal speed of sound, transverse speed of sound: rev-vdW-DF2, from the elastic constants"], "in_general": "The elastic constants, from strained cells in the ground state's own method, give the speeds and the Debye temperature. Cahill's model gives the conductivity of a glass, and Slack's formula a rough one for the crystal, with no scattering calculated and the anharmonicity guessed from Poisson's ratio. In our test on 51 measured crystals, with r²SCAN's elastic constants, Slack's was typically off by a factor of 2.6, either way. The ground state's own program gives the stresses. Our own scripts fit the elastic constants to them, and apply the published formulas."}, "values": {"longitudinal_sound_speed_of_a_polycrystal_in_km/s": 6.01, "shear_sound_speed_of_a_polycrystal_in_km/s": 3.38, "Debye_mean_of_the_sound_speeds_in_km/s": 3.76, "highest_sound_speed_in_any_direction_in_km/s": 6.35, "lowest_sound_speed_in_any_direction_in_km/s": 3.08, "acoustic_impedance_of_a_polycrystal_in_MRayl": 31.1, "Debye_temperature_from_the_elastic_constants_in_K": 488, "least_lattice_thermal_conductivity_at_300_K_by_Cahill's_model_in_W/(m_K)": 1.15, "lattice_thermal_conductivity_at_300_K_by_Slack's_formula_in_W/(m_K)": 5.3}, "structure": {"cell": {"a": 9.241, "c": 10.748}, "sites": [["Li", "6a", 0, 0, 0.25], ["Ca", "18e", 0.3555, 0, 0.25], ["Os", "6b", 0, 0, 0], ["O", "36f", 0.0276, 0.185, 0.3928]], "relaxed_in": "rev-vdW-DF2", "starting_structure": "a measured one from the Crystallography Open Database"}, "notes_on_the_results": {"notes": ["Sound, from the elastic constants by VASP's rev-vdW-DF2: in a polycrystal 6.01 km/s lengthwise and 3.38 in shear, from a bulk modulus of 108 GPa, a shear modulus of 59.3 GPa and a density of 5.18 g/cm³. Its acoustic impedance is 31.1 MRayl.", "The three waves' speeds in km/s are 5.96, 3.48 and 3.08 along a; 6.35, 3.47 and 3.47 along c. Over all directions they range from 3.08 to 6.35.", "Debye temperature: 488 K, from a mean speed of 3.76 km/s, which is over the single crystal's directions and weights the slowest waves most.", "Cahill's model gives 1.15 W/(m K) at 300 K for the conductivity that its lattice would have as a glass, which is roughly the least that it could have.", "Slack's formula gives 5.3 W/(m K) at 300 K, for 22 atoms in the primitive cell and a Grüneisen parameter of 1.59, which is only guessed from Poisson's ratio, 0.27. No scattering of phonons was calculated."]}, "run_times": {"this_calculation": ["The learned potential PET-OMat, finite-difference Hessian to precondition DFT's relaxation, 5 runs (22 atoms): 10 to 12 s each on 4 vCPUs, summing to 57 s.", "VASP, rev-vdW-DF2 relaxation in a fixed cell for the elastic constants, 5 runs (22 atoms, 196 k-points, spin-polarised): from 4.0 min (2 steps) to 16 min (3 steps) on 32 vCPUs, summing to 62 min.", "Together these used 33 vCPU-hours."]}}